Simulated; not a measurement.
{"formula": "Sc4Ag3Zn", "space_group": "P4/mmm", "property": "relaxed structure and formation energy", "method": {"name": "r²SCAN", "program": "dft", "known_error": "On alloys and other crystals with few anions or none in our tests, it missed measured formation enthalpies by 0.05 eV per atom and volumes by 1.5% on average. Its competing phases and elements may have used one too. Put on one zero, their energies agreed within 0.13 meV per atom in nine of ten, but about one magnetic run in fifty ended in another state."}, "notes": ["A learned potential took the relaxation's first steps, and DFT finished it. No distortion of lower symmetry was looked for, except any that an order of spins or orbitals brings, so the crystal may be unstable against one.", "The hull is built from a list of measured and predicted phases of these elements, in the same method. Most of those were relaxed by a learned potential and then loosely by DFT, which in a few left the potential's cell as it was.", "In our tests the cohesive energies of 22 transition metals missed by 0.4 eV per atom on average, and a compound carries its elements' errors in proportion.", "The states at the Fermi level are averaged over about 0.1 eV.", "A label such as Sc1 counts that element's sites, in the structure's order.", "Our list of phases has no other structure of this formula, so none was compared."], "values": {"formation_energy_eV_per_atom": -0.303, "energy_above_hull_meV_per_atom": 0, "cohesive_energy_eV_per_atom": 3.58, "band_gap_eV": 0.0, "states_at_fermi_level_per_eV_per_atom": 0.66, "unenhanced_sommerfeld_coefficient_mJ_per_K2_per_mol_of_atoms": 1.54, "density_g_per_cm3": 6.04, "volume_Å3_per_atom": 19.55, "magnetic_order": "none", "dimensions_of_bonding": 3, "is_polar": false, "nearest_neighbours_Å": {"Sc–Zn": 2.89, "Sc–Ag": 2.95}, "neighbours": {"Sc1": "8 Ag (4 at 2.95 and 4 at 2.97 Å) and 6 Sc (4 at 3.39, 1 at 3.44 and 1 at 3.46 Å)", "Sc2": "4 Zn at 2.89 Å, 4 Ag at 2.95 Å and 6 Sc (1 at 3.24, 4 at 3.39 and 1 at 3.46 Å)", "Ag1": "8 Sc at 2.95 Å and 6 Ag (4 at 3.39 and 2 at 3.47 Å)", "Ag2": "8 Sc (4 at 2.95 and 4 at 2.97 Å), 1 Zn at 3.33 Å and 5 Ag (4 at 3.39 and 1 at 3.47 Å)", "Zn": "8 Sc at 2.89 Å and 2 Ag at 3.33 Å"}, "shortest_distances_of_other_pairs_Å": {"Zn–Zn": 3.39}, "lowest_mixture_of_other_formulas": [{"formula": "Sc3Ag2Zn", "space_group": "P4/mmm", "share_of_atoms": 0.75, "formation_energy_eV_per_atom": -0.315, "structure_is_from": "Alexandria"}, {"formula": "ScAg", "space_group": "Pm-3m", "share_of_atoms": 0.25, "formation_energy_eV_per_atom": -0.266, "structure_is_from": "the Materials Project"}], "energy_above_that_mixture_meV_per_atom": 0}, "structure": {"cell": {"a": 3.392, "c": 13.594}, "sites": [["Sc", "2g", 0, 0, 0.1266], ["Sc", "2g", 0, 0, 0.3808], ["Ag", "1c", 0.5, 0.5, 0], ["Ag", "2h", 0.5, 0.5, 0.255], ["Zn", "1d", 0.5, 0.5, 0.5]], "relaxed_in": "r²SCAN", "before_relaxation": {"source": "a calculated one from the Alexandria database", "space_group": "P4/mmm", "cell": {"a": 3.417, "c": 13.601}, "sites": [["Sc", "2g", 0, 0, 0.1274], ["Sc", "2g", 0, 0, 0.3811], ["Ag", "1c", 0.5, 0.5, 0], ["Ag", "2h", 0.5, 0.5, 0.2549], ["Zn", "1d", 0.5, 0.5, 0.5]]}}, "notes_on_the_results": {"notes": ["The formation energy is relative to hcp Sc (ferromagnetic in r²SCAN, unlike the real metal; the moments lower it by about 40 meV per atom), fcc Ag and hcp Zn.", "The relaxed crystal is itself among the listed phases, one from Alexandria.", "No lower state came from starting with parallel or opposed spins."]}, "run_times": {"relaxation_and_ground_state": ["The learned potential PET-MAD, first guess at the structure, which DFT may not use (8 atoms): 15 s on 4 vCPUs (AMD EPYC).", "r²SCAN single point, 11 runs: from 7 s (8 atoms, 256 k-points, spin-polarised, light settings) to 28 s (8 atoms, 576 k-points) on 4 vCPUs, summing to 2.5 min.", "r²SCAN relaxation (8 atoms, 256 k-points, 4 steps): 15 s on 4 vCPUs (Intel Xeon 6975P-C).", "r²SCAN single point with band energies (8 atoms, 256 k-points, bands at 162 k-points): 18 s on 4 vCPUs (Intel Xeon Platinum 8375C).", "Together these used 13 vCPU-minutes."]}}